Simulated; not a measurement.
{"material": "amorphous Ta₇₇La₂₃ oxide", "nominal_atomic_percent": {"La": 7.03, "O": 69.42, "Ta": 23.55}, "how_its_cells_were_made": "The learned potential PET-MAD-S 1.6 cooled 6 melts of about 98 atoms (starting temperature 4100 to 4500 K) at 91 to 99 K/ps, with its pressure corrected to DFT's, to 45% of their starting temperature, and then to 300 K in a few ps. VASP, in r²SCAN+rVV10 without spin, then relaxed each glass's atoms and volume at 0 K. Springs kept the hot anions from pairing. So fast a quench leaves more disorder than a real glass has, and the composition may really crystallise or unmix.", "cells": 6, "density": {"method": "The volume that VASP's r²SCAN+rVV10 gave after the learned potential's quench.", "known_error": "It was 4% from the measured density (root mean square) in 45 oxide glasses and dense films.", "g_per_cm3": 7.41}, "thermal_conductivity": {"method": "Calculated by the harmonic theory of Allen and Feldman, in r²SCAN+rVV10 without spin, by our plane-wave PAW DFT code. That relaxed each cell's atoms again at its volume, to 0.003 eV/Å, and found its force constants by perturbation theory, at 500 eV and Γ. They were interpolated to 4×4×4 wavevectors, with the long-ranged forces of the Born charges. A mode's diffusivity sums its couplings to the others by the heat flux, and we gave that sum's delta function a Gaussian's standard deviation of 1 to 1.1 meV, which is four spacings of the lower half of the modes. The modes have Bose–Einstein statistics, and the structure is frozen at every temperature. Anharmonicity, the long free paths of sound waves, any electrons' heat and a film's interfaces are left out.", "known_error": "It usually reads low, and it failed its check on films. For about 55 bulk oxide glasses at room temperature, it gave a median 0.8 of the measured value, and 0.65 to 1.1 for eight in ten. About a quarter of those were measured as diffusivities, which we multiplied by our own heat capacities. For 19 oxide and nitride films the median was 0.8 too, but that range was 0.5 to 1.6, and it predicted the changes between one laboratory's films no better than assuming none. In–Zn and In–Ga–Zn oxides read 0.45 to 0.75, and no oxide of Hf or Zr could be checked. Other temperatures are nearly unchecked, and the cold values can be much lower still, as Si₃N₄'s was at 100 K.", "numerical_tests": "In tests on three to fourteen oxide cells each, other k-points, a higher cutoff or HSE06 moved the value at 300 K by under 2%. Twice the atoms moved Al₂O₃'s by 2%, and SiO₂'s by −1 ± 8%. VASP's force constants, with our own sum, agreed within 3% in two cells.", "cautions": ["Some of these results are doubtful; see the notes after them."], "at_300_k_w_per_m_k": 0.658, "its_standard_error_over_the_cells": 0.02, "by_cell_at_300_k_w_per_m_k": {"1": 0.617, "2": 0.707, "3": 0.663, "4": 0.708, "5": 0.659, "6": 0.592}, "thermal_diffusivity_at_300_k_mm2_per_s": 0.3, "by_temperature_w_per_m_k": {"100 K": 0.357, "150 K": 0.47, "200 K": 0.553, "250 K": 0.613, "300 K": 0.658, "400 K": 0.715, "500 K": 0.749, "600 K": 0.769}, "notes_on_the_results": {"cautions": ["In cells 4, 5 and 6, some interpolated modes away from Γ are imaginary, and are left out."]}}, "minimum_thermal_conductivity": {"method": "Cahill and Pohl's formula, for comparison, with the speeds of sound from Voigt's averages of VASP's r²SCAN+rVV10 elastic constants. For those a learned potential proposed how the ions follow a strain.", "known_error": "For about 75 oxides and nitrides, the value at 300 K was a median 1.0 times the measured one, and 0.7 to 1.6 for eight in ten. Such cells' Young's moduli average about a fifth under the measured ones, so the speeds are probably a tenth low.", "longitudinal_and_transverse_speeds_km_per_s": [3.96, 2.1], "at_300_k_w_per_m_k": 0.72, "at_high_temperature_w_per_m_k": 0.77}, "thermodynamics": {"method": "Our harmonic sums over the same r²SCAN+rVV10 modes of our DFT code, at constant volume.", "known_error": "They weren't checked against measurements. They leave out anharmonicity, expansion, the glass transition and the configurational entropy.", "heat_capacity_j_per_g_k": {"100 K": 0.135, "150 K": 0.193, "200 K": 0.238, "250 K": 0.271, "300 K": 0.296, "400 K": 0.329, "500 K": 0.348, "600 K": 0.36}, "vibrational_entropy_at_300_k_j_per_k_and_mole_of_atoms": 21.6, "zero_point_energy_mev_per_atom": 68.1}, "vibrations": {"method": "Our sums over the same harmonic r²SCAN+rVV10 modes and Allen–Feldman diffusivities of our DFT code, with the cells pooled. A participation ratio is 1 where all atoms share a mode's energy equally.", "known_error": "They weren't checked against measurements. In four cells of various glasses, VASP's wavenumbers agreed within about 5 cm⁻¹ (root mean square). So small a cell describes the lowest band poorly, and overstates a localised mode's participation ratio.", "columns": ["per cent of the modes", "their mean diffusivity in mm²/s", "per cent of the conductivity at 300 K", "their mean participation ratio at Γ", "per cent of the infrared intensity at Γ, by the Born charges of every cell"], "by_wavenumber_per_cm": {"0 to 100": [12.9, 0.476, 26.8, 0.24, 1.2], "100 to 200": [19.1, 0.311, 25.2, 0.34, 6.6], "200 to 300": [15.9, 0.258, 16.1, 0.37, 13.2], "300 to 400": [13.3, 0.267, 12.6, 0.33, 16.1], "400 to 500": [10.8, 0.212, 7.0, 0.24, 13.4], "500 to 600": [7.7, 0.209, 4.1, 0.18, 16.0], "600 to 700": [8.7, 0.247, 4.5, 0.2, 20.2], "700 to 800": [4.4, 0.274, 2.0, 0.2, 7.6], "800 to 900": [4.8, 0.228, 1.4, 0.17, 4.4], "900 to 1000": [2.4, 0.094, 0.2, 0.09, 1.2], "1000 to 1100": [0.1, 0.006, 0.0, 0.05, 0.0]}}, "dielectric_response": {"method": "Perturbation theory in r²SCAN+rVV10 by our DFT code, on a shifted 2×2×2 mesh, with the ions' part from the harmonic modes at Γ. One soft mode can dominate that part in a cell, so these are medians over every cell.", "known_error": "These weren't themselves checked against measurements. In 356 oxide cells both constants were a median 2% above those of a method in VASP, whose static constant erred by about 25% against measured oxides. That one was 1.6 to 1.8 times too high for five of nine films with much La or Zr, and only 0.4 to 0.6 of the four highest measured constants, those of Nb₂O₅, SrTa₂O₆, LaLuO₃ and a bismuth borate.", "electronic_dielectric_constant": 4.13, "static_dielectric_constant": 20.9, "mean_born_charges_e": {"La": 4.49, "O": -2.45, "Ta": 5.86}}, "run_times": ["r²SCAN+rVV10 relaxation, perturbation theory with a field and Allen–Feldman sums in our DFT code, 6 runs (98 atoms): 534 to 700 s each on 16 vCPUs (AMD EPYC)."]}